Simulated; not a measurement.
{"formula": "Ti4RuRh3", "space_group": "P4/mmm", "property": "Mössbauer parameters", "of": {"nucleus": "99Ru"}, "method": {"name": "r²SCAN", "program": "dft", "known_error": "In our tests its isomer shifts missed 11 measured ones by 0.06 mm/s on average, of a range of 1.9."}, "notes": ["The parameters are for atoms at rest. Velocities are for the γ ray of 89.4 keV. The coupling is eQVzz, for the excited level's tabulated quadrupole moment Q of +231 mb (Stone, IAEA, INDC(NDS)-0833, 2021).", "The isomer shift is against Ru metal, from the density at the nucleus by a straight line that is fitted to the measured shifts of 11 sites. Four of those are complex ions, which we calculated in salts of our own choice. We haven't compared this nucleus's calculated couplings with measured ones."], "values": {"sites": {"Ru": {"isomer_shift_mm_per_s": 0.0, "quadrupole_coupling_mm_per_s": -0.07, "Vzz_1e21_V_per_m2": -0.9, "asymmetry": 0, "Vzz_axis": "along c"}}}, "structure": {"cell": {"a": 3.118, "c": 12.058}, "sites": [["Ti", "2g", 0, 0, 0.124], ["Ti", "2g", 0, 0, 0.3751], ["Ru", "1c", 0.5, 0.5, 0], ["Rh", "1d", 0.5, 0.5, 0.5], ["Rh", "2h", 0.5, 0.5, 0.2511]], "relaxed_in": "r²SCAN", "starting_structure": "a calculated one from the Alexandria database"}, "ground_state": {"method": "r²SCAN", "program": "dft", "energy_above_hull_meV_per_atom": 31, "magnetic_order": "none"}, "notes_on_the_results": {"notes": ["By Löwdin's projections, Ru's d orbitals hold 7.43 electrons, and dxy + dx²−y² − (dxz + dyz)/2 − dz² is −0.03, with z along the axis of Vzz. These counts move charge from anions to cations, so they compare only between sites with like neighbours, and to about 0.03 electron. A positive imbalance makes Vzz more positive, but uneven p orbitals, which aren't counted, often outweigh it."]}, "run_times": {"this_property": ["r²SCAN single point with electric field gradients (8 atoms, 3,380 k-points): 17 s on 16 vCPUs (AMD EPYC).", "r²SCAN single point with electric field gradients (8 atoms, 1,600 k-points): 39 s on 4 vCPUs (AMD EPYC).", "r²SCAN single point (8 atoms, 726 k-points): 20 s on 4 vCPUs (AMD EPYC).", "Together these used 8.5 vCPU-minutes."]}}